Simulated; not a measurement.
{"material": "amorphous Al₀.₉Ta₀.₁O₁.₆ on GaN", "family": "amorphous insulators on GaN and silicon carbide", "design": {"channel": "GaN", "host": "Al", "guest": "Ta", "share": 0.1, "nitrogen": 0}, "what": "one periodic stack of amorphous Al₀.₉Ta₀.₁O₁.₆ and GaN(0001), with two interfaces", "formula": "Al43Ga120Ta5H18N120O86", "method": "Quenched from the melt with the learned potential PET-MAD, and partly relaxed in r²SCAN with the channel's inner planes held. The barriers use this stack's line-up, HSE06 edges for the channel, and dielectric-dependent PBE0 edges for the vibrating glass. The channel is two mirrored halves, whose backs are capped with hydrogen and face each other across a gap.", "check_against_measurements": {"summary": "Barriers for holes were compared with 18 photoemission values from three groups, mostly of simple oxides on GaN. A change of insulator within one group's values was 0.63 eV off, against 1.03 eV for predicting no change, but among the metal oxides alone it was hardly better than predicting no change. Barriers for electrons failed the same check (1.6 eV off, no better than no change), and oxynitrides, the interface's own dipole and the other properties are unchecked.", "properties": {"barrier for holes": {"bar": "missed, with an error in a change of 0.63 eV, where 0.5 was allowed and predicting no change gives 1.03", "least_change_taken_as_resolved": "0.65 eV"}}, "failed": {"barrier for electrons": "an error in a change of 1.63 eV, against a bar of 0.50 and 1.60 for predicting no change"}}, "known_limit": "Against 12 measured cases on GaN and SiC, ten of this method's conduction edges were within about 0.8 eV, as often high as low. MgO's was about 3 eV too low, and that of an oxide of Al and Ti 1.5 eV too high. So a change in the barrier for electrons between insulators was no better than predicting none.", "caveats": ["By our own rule, a cell is partly crystallised if its cations' strongest Bragg peak is over half a perfect crystal's. Glassy ones have 0.15 to 0.4 of it, and some lie between.", "The hybrid's gaps of these glasses can miss those of real films by about 2 eV either way. Silica's is 9.9 eV against a measured 8.9 (Afanas'ev and Stesmans, 2000), and MgO's barriers on GaN are 2.3 eV for holes and 0.1 for electrons, against a measured 1.2 and 2.8 (Supardan and colleagues, 2019)."], "against_photoemission": "This very pair wasn't compared. In the check's Al₂O₃ on GaN, the insulator's conduction edge over the channel's valence edge is 0.13 eV above the median of 3 series of measurements (whose values span 0.8 eV), and the barrier for holes is within 0.1 eV of the median of 2 series of measurements (whose values span 0.8 eV). This design may miss by another amount.", "quench_ps": 13.8, "partly_crystallised": false, "strongest_bragg_peak_of_the_cations": 0.186, "barriers_ev": {"electrons": 2.784, "holes": 1.219}, "r2scan_gap_at_one_k_point_ev": 1.901, "largest_force_left_ev_angstrom": 0.067, "structure_from_learned_potential": {"lattice_angstrom": [[9.567, 5.524, 0.0], [-9.567, 5.524, 0.0], [0.0, 0.0, 45.707]], "sites_fractional": [["Ga", 0.0031, 0.4961, 0.6142], ["Ga", 0.1682, 0.8361, 0.6127], ["Ga", 0.9992, 0.9973, 0.6137], ["Ga", 0.1798, 0.338, 0.6149], ["Ga", 0.337, 0.6665, 0.6141], ["Ga", 0.3434, 0.1698, 0.6142], ["Ga", 0.5103, 0.5046, 0.6142], ["Ga", 0.6711, 0.8386, 0.6124], ["Ga", 0.5041, 0.0037, 0.6106], ["Ga", 0.6746, 0.3365, 0.6124], ["Ga", 0.8397, 0.6649, 0.613], ["Ga", 0.8411, 0.1693, 0.6128], ["N", 0.1699, 0.6677, 0.6011], ["N", 0.3357, 0.0022, 0.5992], ["N", 0.1715, 0.1654, 0.602], ["N", 0.3435, 0.5052, 0.5997], ["N", 0.5008, 0.8336, 0.5994], ["N", 0.5064, 0.3373, 0.5993], ["N", 0.6739, 0.6714, 0.6006], ["N", 0.8374, 0.0017, 0.5986], ["N", 0.6737, 0.1682, 0.5988], ["N", 0.8397, 0.5003, 0.5986], ["N", 0.0014, 0.8339, 0.5987], ["N", 0.0114, 0.3343, 0.5998], ["Ga", 0.1669, 0.6665, 0.5575], ["Ga", 0.3331, 0.0005, 0.5565], ["Ga", 0.1672, 0.1666, 0.5578], ["Ga", 0.3347, 0.5007, 0.5571], ["Ga", 0.4997, 0.8326, 0.5566], ["Ga", 0.5007, 0.3341, 0.5569], ["Ga", 0.6675, 0.6669, 0.5572], ["Ga", 0.834, 0.0003, 0.5565], ["Ga", 0.6681, 0.1673, 0.5564], ["Ga", 0.8343, 0.5, 0.5565], ["Ga", 0.9997, 0.8334, 0.5566], ["Ga", 0.0019, 0.3337, 0.5572], ["N", 0.0, 0.5, 0.543], ["N", 0.1667, 0.8333, 0.543], ["N", 0.0, 0.0, 0.543], ["N", 0.1667, 0.3333, 0.543], ["N", 0.3333, 0.6667, 0.543], ["N", 0.3333, 0.1667, 0.543], ["N", 0.5, 0.5, 0.543], ["N", 0.6667, 0.8333, 0.543], ["N", 0.5, 0.0, 0.543], ["N", 0.6667, 0.3333, 0.543], ["N", 0.8333, 0.6667, 0.543], ["N", 0.8333, 0.1667, 0.543], ["Ga", 0.0, 0.5, 0.5002], ["Ga", 0.1667, 0.8333, 0.5002], ["Ga", 0.0, 0.0, 0.5002], ["Ga", 0.1667, 0.3333, 0.5002], ["Ga", 0.3333, 0.6667, 0.5002], ["Ga", 0.3333, 0.1667, 0.5002], ["Ga", 0.5, 0.5, 0.5002], ["Ga", 0.6667, 0.8333, 0.5002], ["Ga", 0.5, 0.0, 0.5002], ["Ga", 0.6667, 0.3333, 0.5002], ["Ga", 0.8333, 0.6667, 0.5002], ["Ga", 0.8333, 0.1667, 0.5002], ["N", 0.1667, 0.6667, 0.4862], ["N", 0.3333, 1.0, 0.4862], ["N", 0.1667, 0.1667, 0.4862], ["N", 0.3333, 0.5, 0.4862], ["N", 0.5, 0.8333, 0.4862], ["N", 0.5, 0.3333, 0.4862], ["N", 0.6667, 0.6667, 0.4862], ["N", 0.8333, 1.0, 0.4862], ["N", 0.6667, 0.1667, 0.4862], ["N", 0.8333, 0.5, 0.4862], ["N", 0.0, 0.8333, 0.4862], ["N", 1.0, 0.3333, 0.4862], ["Ga", 0.1667, 0.6667, 0.4434], ["Ga", 0.3333, 1.0, 0.4434], ["Ga", 0.1667, 0.1667, 0.4434], ["Ga", 0.3333, 0.5, 0.4434], ["Ga", 0.5, 0.8333, 0.4434], ["Ga", 0.5, 0.3333, 0.4434], ["Ga", 0.6667, 0.6667, 0.4434], ["Ga", 0.8333, 1.0, 0.4434], ["Ga", 0.6667, 0.1667, 0.4434], ["Ga", 0.8333, 0.5, 0.4434], ["Ga", 0.0, 0.8333, 0.4434], ["Ga", 1.0, 0.3333, 0.4434], ["N", 0.0, 0.5, 0.4294], ["N", 0.1667, 0.8333, 0.4294], ["N", 0.0, 0.0, 0.4294], ["N", 0.1667, 0.3333, 0.4294], ["N", 0.3333, 0.6667, 0.4294], ["N", 0.3333, 0.1667, 0.4294], ["N", 0.5, 0.5, 0.4294], ["N", 0.6667, 0.8333, 0.4294], ["N", 0.5, 0.0, 0.4294], ["N", 0.6667, 0.3333, 0.4294], ["N", 0.8333, 0.6667, 0.4294], ["N", 0.8333, 0.1667, 0.4294], ["Ga", 0.0, 0.5, 0.3866], ["Ga", 0.1667, 0.8333, 0.3866], ["Ga", 0.0, 0.0, 0.3866], ["Ga", 0.1667, 0.3333, 0.3866], ["Ga", 0.3333, 0.6667, 0.3866], ["Ga", 0.3333, 0.1667, 0.3866], ["Ga", 0.5, 0.5, 0.3866], ["Ga", 0.6667, 0.8333, 0.3866], ["Ga", 0.5, 0.0, 0.3866], ["Ga", 0.6667, 0.3333, 0.3866], ["Ga", 0.8333, 0.6667, 0.3866], ["Ga", 0.8333, 0.1667, 0.3866], ["N", 0.1667, 0.6667, 0.3726], ["N", 0.3333, 1.0, 0.3726], ["N", 0.1667, 0.1667, 0.3726], ["N", 0.3333, 0.5, 0.3726], ["N", 0.5, 0.8333, 0.3726], ["N", 0.5, 0.3333, 0.3726], ["N", 0.6667, 0.6667, 0.3726], ["N", 0.8333, 1.0, 0.3726], ["N", 0.6667, 0.1667, 0.3726], ["N", 0.8333, 0.5, 0.3726], ["N", 0.0, 0.8333, 0.3726], ["N", 1.0, 0.3333, 0.3726], ["H", 0.3333, 1.0, 0.3502], ["H", 0.1667, 0.1667, 0.3502], ["H", 0.3333, 0.5, 0.3502], ["H", 0.5, 0.8333, 0.3502], ["H", 0.6667, 0.6667, 0.3502], ["H", 0.6667, 0.1667, 0.3502], ["H", 0.8333, 0.5, 0.3502], ["H", 0.0, 0.8333, 0.3502], ["H", 1.0, 0.3333, 0.3502], ["Ga", 0.0034, 0.5067, 0.9983], ["Ga", 0.1676, 0.8348, 0.001], ["Ga", 0.9931, 0.0007, 0.0002], ["Ga", 0.1687, 0.3331, 0.9998], ["Ga", 0.3263, 0.6597, 0.0035], ["Ga", 0.3292, 0.1608, 0.9995], ["Ga", 0.4986, 0.5004, 0.001], ["Ga", 0.6664, 0.8297, 0.0001], ["Ga", 0.5006, 0.0032, 0.0014], ["Ga", 0.6704, 0.3296, 0.998], ["Ga", 0.8288, 0.6622, 0.0], ["Ga", 0.8308, 0.1651, 0.9985], ["N", 0.1642, 0.6682, 0.0157], ["N", 0.3323, 0.9997, 0.0154], ["N", 0.1651, 0.1648, 0.0143], ["N", 0.3327, 0.4965, 0.0158], ["N", 0.4977, 0.8306, 0.0125], ["N", 0.5002, 0.3308, 0.0113], ["N", 0.6654, 0.6648, 0.0149], ["N", 0.8273, 0.9985, 0.0147], ["N", 0.6688, 0.1674, 0.015], ["N", 0.8332, 0.4984, 0.0138], ["N", 0.9966, 0.8324, 0.0123], ["N", 0.0002, 0.3352, 0.0114], ["Ga", 0.1654, 0.6665, 0.0576], ["Ga", 0.3332, 0.0002, 0.0573], ["Ga", 0.1668, 0.1665, 0.0567], ["Ga", 0.3331, 0.4988, 0.0577], ["Ga", 0.5005, 0.8336, 0.0566], ["Ga", 0.5005, 0.3325, 0.0558], ["Ga", 0.6669, 0.6667, 0.0572], ["Ga", 0.8327, 0.0003, 0.0569], ["Ga", 0.6678, 0.1676, 0.0569], ["Ga", 0.8334, 0.4994, 0.0563], ["Ga", 0.9994, 0.8333, 0.0562], ["Ga", 0.9998, 0.3337, 0.0556], ["N", 0.0, 0.5, 0.0708], ["N", 0.1667, 0.8333, 0.0708], ["N", 0.0, 0.0, 0.0708], ["N", 0.1667, 0.3333, 0.0708], ["N", 0.3333, 0.6667, 0.0708], ["N", 0.3333, 0.1667, 0.0708], ["N", 0.5, 0.5, 0.0708], ["N", 0.6667, 0.8333, 0.0708], ["N", 0.5, 0.0, 0.0708], ["N", 0.6667, 0.3333, 0.0708], ["N", 0.8333, 0.6667, 0.0708], ["N", 0.8333, 0.1667, 0.0708], ["Ga", 0.0, 0.5, 0.1136], ["Ga", 0.1667, 0.8333, 0.1136], ["Ga", 0.0, 0.0, 0.1136], ["Ga", 0.1667, 0.3333, 0.1136], ["Ga", 0.3333, 0.6667, 0.1136], ["Ga", 0.3333, 0.1667, 0.1136], ["Ga", 0.5, 0.5, 0.1136], ["Ga", 0.6667, 0.8333, 0.1136], ["Ga", 0.5, 0.0, 0.1136], ["Ga", 0.6667, 0.3333, 0.1136], ["Ga", 0.8333, 0.6667, 0.1136], ["Ga", 0.8333, 0.1667, 0.1136], ["N", 0.1667, 0.6667, 0.1276], ["N", 0.3333, 1.0, 0.1276], ["N", 0.1667, 0.1667, 0.1276], ["N", 0.3333, 0.5, 0.1276], ["N", 0.5, 0.8333, 0.1276], ["N", 0.5, 0.3333, 0.1276], ["N", 0.6667, 0.6667, 0.1276], ["N", 0.8333, 1.0, 0.1276], ["N", 0.6667, 0.1667, 0.1276], ["N", 0.8333, 0.5, 0.1276], ["N", 0.0, 0.8333, 0.1276], ["N", 1.0, 0.3333, 0.1276], ["Ga", 0.1667, 0.6667, 0.1705], ["Ga", 0.3333, 1.0, 0.1705], ["Ga", 0.1667, 0.1667, 0.1705], ["Ga", 0.3333, 0.5, 0.1705], ["Ga", 0.5, 0.8333, 0.1705], ["Ga", 0.5, 0.3333, 0.1705], ["Ga", 0.6667, 0.6667, 0.1705], ["Ga", 0.8333, 1.0, 0.1705], ["Ga", 0.6667, 0.1667, 0.1705], ["Ga", 0.8333, 0.5, 0.1705], ["Ga", 0.0, 0.8333, 0.1705], ["Ga", 1.0, 0.3333, 0.1705], ["N", 0.0, 0.5, 0.1845], ["N", 0.1667, 0.8333, 0.1845], ["N", 0.0, 0.0, 0.1845], ["N", 0.1667, 0.3333, 0.1845], ["N", 0.3333, 0.6667, 0.1845], ["N", 0.3333, 0.1667, 0.1845], ["N", 0.5, 0.5, 0.1845], ["N", 0.6667, 0.8333, 0.1845], ["N", 0.5, 0.0, 0.1845], ["N", 0.6667, 0.3333, 0.1845], ["N", 0.8333, 0.6667, 0.1845], ["N", 0.8333, 0.1667, 0.1845], ["Ga", 0.0, 0.5, 0.2273], ["Ga", 0.1667, 0.8333, 0.2273], ["Ga", 0.0, 0.0, 0.2273], ["Ga", 0.1667, 0.3333, 0.2273], ["Ga", 0.3333, 0.6667, 0.2273], ["Ga", 0.3333, 0.1667, 0.2273], ["Ga", 0.5, 0.5, 0.2273], ["Ga", 0.6667, 0.8333, 0.2273], ["Ga", 0.5, 0.0, 0.2273], ["Ga", 0.6667, 0.3333, 0.2273], ["Ga", 0.8333, 0.6667, 0.2273], ["Ga", 0.8333, 0.1667, 0.2273], ["N", 0.1667, 0.6667, 0.2413], ["N", 0.3333, 1.0, 0.2413], ["N", 0.1667, 0.1667, 0.2413], ["N", 0.3333, 0.5, 0.2413], ["N", 0.5, 0.8333, 0.2413], ["N", 0.5, 0.3333, 0.2413], ["N", 0.6667, 0.6667, 0.2413], ["N", 0.8333, 1.0, 0.2413], ["N", 0.6667, 0.1667, 0.2413], ["N", 0.8333, 0.5, 0.2413], ["N", 0.0, 0.8333, 0.2413], ["N", 1.0, 0.3333, 0.2413], ["H", 0.3333, 1.0, 0.2636], ["H", 0.1667, 0.1667, 0.2636], ["H", 0.3333, 0.5, 0.2636], ["H", 0.5, 0.8333, 0.2636], ["H", 0.6667, 0.6667, 0.2636], ["H", 0.6667, 0.1667, 0.2636], ["H", 0.8333, 0.5, 0.2636], ["H", 0.0, 0.8333, 0.2636], ["H", 1.0, 0.3333, 0.2636], ["O", 0.4728, 0.1034, 0.7851], ["O", 0.3369, 0.4446, 0.9092], ["O", 0.2089, 0.854, 0.8511], ["O", 0.6345, 0.981, 0.921], ["O", 0.5806, 0.1747, 0.7051], ["O", 0.0308, 0.522, 0.7467], ["O", 0.3034, 0.3305, 0.8625], ["Al", 0.8192, 0.9858, 0.6725], ["Al", 0.193, 0.2964, 0.8922], ["O", 0.6855, 0.0444, 0.7518], ["Al", 0.474, 0.8633, 0.9059], ["O", 0.8331, 0.525, 0.907], ["Al", 0.5908, 0.4716, 0.8308], ["O", 0.449, 0.8609, 0.7583], ["O", 0.8508, 0.7036, 0.7617], ["O", 0.8611, 0.153, 0.6524], ["Al", 0.133, 0.9393, 0.8316], ["O", 0.4708, 0.7601, 0.8123], ["O", 0.7597, 0.5155, 0.8431], ["Al", 0.7897, 0.9861, 0.9408], ["Al", 0.6037, 0.7148, 0.8201], ["Al", 0.6567, 0.9952, 0.8491], ["Al", 0.1077, 0.4235, 0.7334], ["Al", 0.0952, 0.5071, 0.8743], ["O", 0.8587, 0.6459, 0.6528], ["O", 0.485, 0.8809, 0.8662], ["O", 0.2549, 0.5888, 0.9658], ["Al", 0.1157, 0.6698, 0.7247], ["O", 0.6403, 0.0238, 0.8117], ["O", 0.9609, 0.5592, 0.7972], ["O", 0.4959, 0.0065, 0.6516], ["O", 0.247, 0.3749, 0.6533], ["O", 0.9978, 0.6681, 0.6972], ["O", 0.1443, 0.8621, 0.6518], ["Al", 0.7021, 0.3417, 0.7183], ["Al", 0.1515, 0.1548, 0.9468], ["Al", 0.6589, 0.6559, 0.943], ["Al", 0.4705, 0.4778, 0.883], ["Al", 0.5295, 0.9936, 0.7288], ["O", 0.5055, 0.0509, 0.9632], ["O", 0.7519, 0.251, 0.9029], ["O", 0.6981, 0.8207, 0.9596], ["Ta", 0.6332, 0.6053, 0.6929], ["O", 0.2415, 0.1347, 0.7593], ["O", 0.1435, 0.7933, 0.7526], ["Al", 0.6692, 0.5359, 0.7643], ["Al", 0.8372, 0.5027, 0.9434], ["O", 0.6255, 0.607, 0.906], ["Al", 0.8609, 0.4566, 0.8272], ["O", 0.1136, 0.6132, 0.9037], ["O", 0.208, 0.8439, 0.9614], ["O", 0.5361, 0.5011, 0.6554], ["O", 0.2236, 0.3661, 0.7471], ["Al", 0.3375, 0.51, 0.9441], ["Al", 0.3258, 0.9096, 0.7676], ["Al", 0.9292, 0.2797, 0.6814], ["O", 0.5885, 0.579, 0.7332], ["O", 0.958, 0.0432, 0.7617], ["O", 0.1425, 0.1455, 0.9099], ["O", 0.8547, 0.9461, 0.9098], ["Ta", 0.8758, 0.9245, 0.8706], ["O", 0.2864, 0.1193, 0.9592], ["O", 0.1156, 0.9683, 0.7047], ["O", 0.7726, 0.3139, 0.8022], ["Al", 0.8787, 0.2585, 0.8792], ["O", 0.7044, 0.4835, 0.6968], ["Al", 0.2701, 0.0876, 0.7241], ["O", 0.542, 0.8929, 0.7016], ["O", 0.062, 0.3425, 0.8889], ["O", 0.8503, 0.3654, 0.6995], ["Al", 0.2595, 0.5232, 0.6818], ["O", 0.9823, 0.461, 0.6534], ["Al", 0.5382, 0.1741, 0.6676], ["O", 0.4963, 0.5454, 0.9613], ["O", 0.0063, 0.8527, 0.8021], ["Al", 0.3712, 0.3425, 0.6719], ["Al", 0.8579, 0.1082, 0.7424], ["Al", 0.7493, 0.5731, 0.8826], ["O", 0.7955, 0.1342, 0.9588], ["O", 0.8696, 0.1024, 0.7035], ["O", 0.8575, 0.7513, 0.8714], ["O", 0.2634, 0.8182, 0.8007], ["O", 0.4999, 0.1505, 0.9156], ["O", 0.4581, 0.3163, 0.8174], ["Al", 0.6107, 0.1645, 0.8117], ["Al", 0.4973, 0.8537, 0.6667], ["O", 0.2118, 0.3323, 0.9601], ["Al", 0.8892, 0.4076, 0.7705], ["O", 0.537, 0.5782, 0.8494], ["O", 0.2235, 0.6011, 0.8487], ["O", 0.7166, 0.3331, 0.9584], ["O", 0.3568, 0.6801, 0.6556], ["Al", 0.3924, 0.2071, 0.7852], ["O", 0.9507, 0.9559, 0.6539], ["O", 0.7092, 0.8585, 0.8455], ["O", 0.9341, 0.4106, 0.8555], ["O", 0.0081, 0.561, 0.9588], ["O", 0.7102, 0.8375, 0.7873], ["O", 0.6102, 0.1675, 0.8511], ["O", 0.3661, 0.0043, 0.7323], ["O", 0.0984, 0.3677, 0.696], ["O", 0.3278, 0.8819, 0.9165], ["Al", 0.3929, 0.4031, 0.7339], ["O", 0.486, 0.3635, 0.7608], ["O", 0.3837, 0.694, 0.9229], ["O", 0.7867, 0.7877, 0.6919], ["O", 0.3947, 0.2028, 0.6545], ["O", 0.051, 0.0165, 0.8521], ["O", 0.6344, 0.5836, 0.7996], ["O", 0.9518, 0.2839, 0.7548], ["Al", 0.0075, 0.7194, 0.7797], ["O", 0.7466, 0.4205, 0.7527], ["Al", 0.5908, 0.902, 0.7823], ["Al", 0.1301, 0.2042, 0.7702], ["Al", 0.3649, 0.029, 0.9403], ["Ta", 0.2101, 0.6978, 0.937], ["O", 0.351, 0.2594, 0.7071], ["O", 0.8263, 0.0961, 0.8644], ["Al", 0.8771, 0.8663, 0.7783], ["Al", 0.2727, 0.2454, 0.8296], ["O", 0.9838, 0.0417, 0.9616], ["O", 0.658, 0.8681, 0.6524], ["Ta", 0.3238, 0.7834, 0.8365], ["O", 0.6863, 0.3232, 0.6522], ["O", 0.2287, 0.6128, 0.7113], ["O", 0.1707, 0.2707, 0.8046], ["O", 0.2607, 0.0904, 0.8153], ["Al", 0.5981, 0.2442, 0.885], ["Al", 0.6579, 0.1553, 0.9374], ["O", 0.7835, 0.6195, 0.96], ["Al", 0.8634, 0.5003, 0.6731], ["O", 0.4048, 0.5022, 0.6977], ["O", 0.5701, 0.3884, 0.8775], ["Ta", 0.0053, 0.8318, 0.678]]}, "structure_after_r2scan": {"lattice_angstrom": [[9.567, 5.524, 0.0], [-9.567, 5.524, 0.0], [0.0, 0.0, 45.707]], "sites_fractional": [["Ga", 0.0004, 0.4958, 0.6145], ["Ga", 0.1659, 0.8356, 0.6133], ["Ga", 0.9963, 0.9961, 0.614], ["Ga", 0.1766, 0.3372, 0.6151], ["Ga", 0.3343, 0.6653, 0.6144], ["Ga", 0.3403, 0.1691, 0.6145], ["Ga", 0.5077, 0.5033, 0.6145], ["Ga", 0.6684, 0.8377, 0.6128], ["Ga", 0.5019, 0.003, 0.611], ["Ga", 0.6719, 0.3353, 0.6128], ["Ga", 0.8374, 0.664, 0.6133], ["Ga", 0.8389, 0.1686, 0.6133], ["N", 0.1678, 0.6673, 0.6012], ["N", 0.3335, 0.0016, 0.5994], ["N", 0.1688, 0.1646, 0.6021], ["N", 0.3413, 0.5043, 0.5998], ["N", 0.4986, 0.8329, 0.5995], ["N", 0.504, 0.3364, 0.5994], ["N", 0.6715, 0.6706, 0.6008], ["N", 0.8349, 0.0009, 0.5988], ["N", 0.6716, 0.1674, 0.599], ["N", 0.837, 0.4993, 0.5987], ["N", 0.9994, 0.8333, 0.5989], ["N", 0.0087, 0.3338, 0.6], ["Ga", 0.1666, 0.6665, 0.5577], ["Ga", 0.3328, 0.0005, 0.5568], ["Ga", 0.1668, 0.1664, 0.558], ["Ga", 0.3346, 0.5007, 0.5573], ["Ga", 0.4994, 0.8327, 0.5568], ["Ga", 0.5006, 0.334, 0.557], ["Ga", 0.6673, 0.6669, 0.5574], ["Ga", 0.8338, 0.0003, 0.5567], ["Ga", 0.668, 0.1673, 0.5566], ["Ga", 0.834, 0.4999, 0.5567], ["Ga", 0.9995, 0.8334, 0.5568], ["Ga", 0.0016, 0.3336, 0.5574], ["N", 0.0, 0.5, 0.543], ["N", 0.1667, 0.8333, 0.543], ["N", 0.0, 0.0, 0.543], ["N", 0.1667, 0.3333, 0.543], ["N", 0.3333, 0.6667, 0.543], ["N", 0.3333, 0.1667, 0.543], ["N", 0.5, 0.5, 0.543], ["N", 0.6667, 0.8333, 0.543], ["N", 0.5, 0.0, 0.543], ["N", 0.6667, 0.3333, 0.543], ["N", 0.8333, 0.6667, 0.543], ["N", 0.8333, 0.1667, 0.543], ["Ga", 0.0, 0.5, 0.5002], ["Ga", 0.1667, 0.8333, 0.5002], ["Ga", 0.0, 0.0, 0.5002], ["Ga", 0.1667, 0.3333, 0.5002], ["Ga", 0.3333, 0.6667, 0.5002], ["Ga", 0.3333, 0.1667, 0.5002], ["Ga", 0.5, 0.5, 0.5002], ["Ga", 0.6667, 0.8333, 0.5002], ["Ga", 0.5, 0.0, 0.5002], ["Ga", 0.6667, 0.3333, 0.5002], ["Ga", 0.8333, 0.6667, 0.5002], ["Ga", 0.8333, 0.1667, 0.5002], ["N", 0.1667, 0.6667, 0.4862], ["N", 0.3333, 1.0, 0.4862], ["N", 0.1667, 0.1667, 0.4862], ["N", 0.3333, 0.5, 0.4862], ["N", 0.5, 0.8333, 0.4862], ["N", 0.5, 0.3333, 0.4862], ["N", 0.6667, 0.6667, 0.4862], ["N", 0.8333, 1.0, 0.4862], ["N", 0.6667, 0.1667, 0.4862], ["N", 0.8333, 0.5, 0.4862], ["N", 0.0, 0.8333, 0.4862], ["N", 1.0, 0.3333, 0.4862], ["Ga", 0.1667, 0.6667, 0.4434], ["Ga", 0.3333, 1.0, 0.4434], ["Ga", 0.1667, 0.1667, 0.4434], ["Ga", 0.3333, 0.5, 0.4434], ["Ga", 0.5, 0.8333, 0.4434], ["Ga", 0.5, 0.3333, 0.4434], ["Ga", 0.6667, 0.6667, 0.4434], ["Ga", 0.8333, 1.0, 0.4434], ["Ga", 0.6667, 0.1667, 0.4434], ["Ga", 0.8333, 0.5, 0.4434], ["Ga", 0.0, 0.8333, 0.4434], ["Ga", 1.0, 0.3333, 0.4434], ["N", 0.0, 0.5, 0.4294], ["N", 0.1667, 0.8333, 0.4294], ["N", 0.0, 0.0, 0.4294], ["N", 0.1667, 0.3333, 0.4294], ["N", 0.3333, 0.6667, 0.4294], ["N", 0.3333, 0.1667, 0.4294], ["N", 0.5, 0.5, 0.4294], ["N", 0.6667, 0.8333, 0.4294], ["N", 0.5, 0.0, 0.4294], ["N", 0.6667, 0.3333, 0.4294], ["N", 0.8333, 0.6667, 0.4294], ["N", 0.8333, 0.1667, 0.4294], ["Ga", 0.0, 0.5, 0.3866], ["Ga", 0.1667, 0.8333, 0.3866], ["Ga", 0.0, 0.0, 0.3866], ["Ga", 0.1667, 0.3333, 0.3866], ["Ga", 0.3333, 0.6667, 0.3866], ["Ga", 0.3333, 0.1667, 0.3866], ["Ga", 0.5, 0.5, 0.3866], ["Ga", 0.6667, 0.8333, 0.3866], ["Ga", 0.5, 0.0, 0.3866], ["Ga", 0.6667, 0.3333, 0.3866], ["Ga", 0.8333, 0.6667, 0.3866], ["Ga", 0.8333, 0.1667, 0.3866], ["N", 0.1667, 0.6667, 0.3726], ["N", 0.3333, 1.0, 0.3726], ["N", 0.1667, 0.1667, 0.3726], ["N", 0.3333, 0.5, 0.3726], ["N", 0.5, 0.8333, 0.3726], ["N", 0.5, 0.3333, 0.3726], ["N", 0.6667, 0.6667, 0.3726], ["N", 0.8333, 1.0, 0.3726], ["N", 0.6667, 0.1667, 0.3726], ["N", 0.8333, 0.5, 0.3726], ["N", 0.0, 0.8333, 0.3726], ["N", 1.0, 0.3333, 0.3726], ["H", 0.3333, 1.0, 0.3502], ["H", 0.1667, 0.1667, 0.3502], ["H", 0.3333, 0.5, 0.3502], ["H", 0.5, 0.8333, 0.3502], ["H", 0.6667, 0.6667, 0.3502], ["H", 0.6667, 0.1667, 0.3502], ["H", 0.8333, 0.5, 0.3502], ["H", 0.0, 0.8333, 0.3502], ["H", 1.0, 0.3333, 0.3502], ["Ga", 0.0017, 0.5067, 0.9984], ["Ga", 0.1662, 0.8346, 0.0012], ["Ga", 0.9922, 0.001, 0.0001], ["Ga", 0.1672, 0.333, 0.9998], ["Ga", 0.3246, 0.6598, 0.0033], ["Ga", 0.3275, 0.1605, 0.9997], ["Ga", 0.4969, 0.5006, 0.0009], ["Ga", 0.6653, 0.8299, 0.0001], ["Ga", 0.4988, 0.0034, 0.0014], ["Ga", 0.6691, 0.3297, 0.9981], ["Ga", 0.8269, 0.6619, 0.0], ["Ga", 0.8287, 0.1641, 0.9983], ["N", 0.1627, 0.6679, 0.0157], ["N", 0.3309, 0.9998, 0.0155], ["N", 0.1641, 0.1651, 0.0145], ["N", 0.3312, 0.4968, 0.0158], ["N", 0.4964, 0.8307, 0.0124], ["N", 0.499, 0.3311, 0.0114], ["N", 0.6639, 0.6649, 0.015], ["N", 0.8263, 0.9985, 0.0147], ["N", 0.6675, 0.1674, 0.0149], ["N", 0.8319, 0.4986, 0.0139], ["N", 0.9952, 0.8323, 0.0124], ["N", 0.9985, 0.3348, 0.0114], ["Ga", 0.1652, 0.6665, 0.0575], ["Ga", 0.333, 0.0003, 0.0573], ["Ga", 0.1666, 0.1666, 0.0567], ["Ga", 0.333, 0.4988, 0.0576], ["Ga", 0.5003, 0.8336, 0.0564], ["Ga", 0.5003, 0.3326, 0.0556], ["Ga", 0.6667, 0.6667, 0.0571], ["Ga", 0.8325, 0.0004, 0.0568], ["Ga", 0.6677, 0.1676, 0.0568], ["Ga", 0.8332, 0.4995, 0.0563], ["Ga", 0.9991, 0.8333, 0.0561], ["Ga", 0.9995, 0.3336, 0.0555], ["N", 0.0, 0.5, 0.0708], ["N", 0.1667, 0.8333, 0.0708], ["N", 0.0, 0.0, 0.0708], ["N", 0.1667, 0.3333, 0.0708], ["N", 0.3333, 0.6667, 0.0708], ["N", 0.3333, 0.1667, 0.0708], ["N", 0.5, 0.5, 0.0708], ["N", 0.6667, 0.8333, 0.0708], ["N", 0.5, 0.0, 0.0708], ["N", 0.6667, 0.3333, 0.0708], ["N", 0.8333, 0.6667, 0.0708], ["N", 0.8333, 0.1667, 0.0708], ["Ga", 0.0, 0.5, 0.1136], ["Ga", 0.1667, 0.8333, 0.1136], ["Ga", 0.0, 0.0, 0.1136], ["Ga", 0.1667, 0.3333, 0.1136], ["Ga", 0.3333, 0.6667, 0.1136], ["Ga", 0.3333, 0.1667, 0.1136], ["Ga", 0.5, 0.5, 0.1136], ["Ga", 0.6667, 0.8333, 0.1136], ["Ga", 0.5, 0.0, 0.1136], ["Ga", 0.6667, 0.3333, 0.1136], ["Ga", 0.8333, 0.6667, 0.1136], ["Ga", 0.8333, 0.1667, 0.1136], ["N", 0.1667, 0.6667, 0.1276], ["N", 0.3333, 1.0, 0.1276], ["N", 0.1667, 0.1667, 0.1276], ["N", 0.3333, 0.5, 0.1276], ["N", 0.5, 0.8333, 0.1276], ["N", 0.5, 0.3333, 0.1276], ["N", 0.6667, 0.6667, 0.1276], ["N", 0.8333, 1.0, 0.1276], ["N", 0.6667, 0.1667, 0.1276], ["N", 0.8333, 0.5, 0.1276], ["N", 0.0, 0.8333, 0.1276], ["N", 1.0, 0.3333, 0.1276], ["Ga", 0.1667, 0.6667, 0.1705], ["Ga", 0.3333, 1.0, 0.1705], ["Ga", 0.1667, 0.1667, 0.1705], ["Ga", 0.3333, 0.5, 0.1705], ["Ga", 0.5, 0.8333, 0.1705], ["Ga", 0.5, 0.3333, 0.1705], ["Ga", 0.6667, 0.6667, 0.1705], ["Ga", 0.8333, 1.0, 0.1705], ["Ga", 0.6667, 0.1667, 0.1705], ["Ga", 0.8333, 0.5, 0.1705], ["Ga", 0.0, 0.8333, 0.1705], ["Ga", 1.0, 0.3333, 0.1705], ["N", 0.0, 0.5, 0.1845], ["N", 0.1667, 0.8333, 0.1845], ["N", 0.0, 0.0, 0.1845], ["N", 0.1667, 0.3333, 0.1845], ["N", 0.3333, 0.6667, 0.1845], ["N", 0.3333, 0.1667, 0.1845], ["N", 0.5, 0.5, 0.1845], ["N", 0.6667, 0.8333, 0.1845], ["N", 0.5, 0.0, 0.1845], ["N", 0.6667, 0.3333, 0.1845], ["N", 0.8333, 0.6667, 0.1845], ["N", 0.8333, 0.1667, 0.1845], ["Ga", 0.0, 0.5, 0.2273], ["Ga", 0.1667, 0.8333, 0.2273], ["Ga", 0.0, 0.0, 0.2273], ["Ga", 0.1667, 0.3333, 0.2273], ["Ga", 0.3333, 0.6667, 0.2273], ["Ga", 0.3333, 0.1667, 0.2273], ["Ga", 0.5, 0.5, 0.2273], ["Ga", 0.6667, 0.8333, 0.2273], ["Ga", 0.5, 0.0, 0.2273], ["Ga", 0.6667, 0.3333, 0.2273], ["Ga", 0.8333, 0.6667, 0.2273], ["Ga", 0.8333, 0.1667, 0.2273], ["N", 0.1667, 0.6667, 0.2413], ["N", 0.3333, 1.0, 0.2413], ["N", 0.1667, 0.1667, 0.2413], ["N", 0.3333, 0.5, 0.2413], ["N", 0.5, 0.8333, 0.2413], ["N", 0.5, 0.3333, 0.2413], ["N", 0.6667, 0.6667, 0.2413], ["N", 0.8333, 1.0, 0.2413], ["N", 0.6667, 0.1667, 0.2413], ["N", 0.8333, 0.5, 0.2413], ["N", 0.0, 0.8333, 0.2413], ["N", 1.0, 0.3333, 0.2413], ["H", 0.3333, 1.0, 0.2636], ["H", 0.1667, 0.1667, 0.2636], ["H", 0.3333, 0.5, 0.2636], ["H", 0.5, 0.8333, 0.2636], ["H", 0.6667, 0.6667, 0.2636], ["H", 0.6667, 0.1667, 0.2636], ["H", 0.8333, 0.5, 0.2636], ["H", 0.0, 0.8333, 0.2636], ["H", 1.0, 0.3333, 0.2636], ["O", 0.4645, 0.1014, 0.7851], ["O", 0.3293, 0.4446, 0.909], ["O", 0.2027, 0.8527, 0.8518], ["O", 0.6279, 0.9796, 0.9209], ["O", 0.5733, 0.1732, 0.7054], ["O", 0.0244, 0.5212, 0.7473], ["O", 0.2965, 0.3291, 0.8625], ["Al", 0.8139, 0.9827, 0.673], ["Al", 0.1858, 0.2953, 0.8921], ["O", 0.6757, 0.0409, 0.7521], ["Al", 0.468, 0.8621, 0.9056], ["O", 0.8294, 0.5284, 0.9071], ["Al", 0.5827, 0.4702, 0.8305], ["O", 0.4383, 0.8571, 0.7586], ["O", 0.8418, 0.7015, 0.7621], ["O", 0.8558, 0.1506, 0.6529], ["Al", 0.1257, 0.9372, 0.8318], ["O", 0.462, 0.7571, 0.8122], ["O", 0.7502, 0.5126, 0.8433], ["Al", 0.7821, 0.9845, 0.9401], ["Al", 0.595, 0.7119, 0.8198], ["Al", 0.6481, 0.9906, 0.8489], ["Al", 0.0992, 0.4213, 0.7338], ["Al", 0.0865, 0.504, 0.874], ["O", 0.8526, 0.6441, 0.6531], ["O", 0.4771, 0.8782, 0.8662], ["O", 0.2508, 0.5881, 0.9659], ["Al", 0.1095, 0.6684, 0.7252], ["O", 0.6293, 0.0203, 0.8118], ["O", 0.9512, 0.5576, 0.7975], ["O", 0.4915, 0.0051, 0.652], ["O", 0.2399, 0.3732, 0.6536], ["O", 0.9903, 0.6658, 0.6978], ["O", 0.1403, 0.8596, 0.6523], ["Al", 0.6953, 0.3399, 0.7184], ["Al", 0.1491, 0.155, 0.9467], ["Al", 0.6549, 0.6558, 0.943], ["Al", 0.4629, 0.476, 0.883], ["Al", 0.5201, 0.9897, 0.7292], ["O", 0.5011, 0.0501, 0.9633], ["O", 0.7446, 0.2504, 0.903], ["O", 0.6944, 0.8207, 0.9596], ["Ta", 0.6269, 0.6038, 0.693], ["O", 0.2338, 0.1319, 0.7594], ["O", 0.1346, 0.7918, 0.7528], ["Al", 0.6611, 0.5341, 0.7641], ["Al", 0.8327, 0.5024, 0.9432], ["O", 0.6188, 0.607, 0.9062], ["Al", 0.8508, 0.4536, 0.8272], ["O", 0.1087, 0.6095, 0.9037], ["O", 0.2075, 0.8436, 0.9617], ["O", 0.5294, 0.499, 0.6557], ["O", 0.2143, 0.3628, 0.7475], ["Al", 0.3339, 0.5105, 0.9439], ["Al", 0.3162, 0.9076, 0.7677], ["Al", 0.9214, 0.2742, 0.6823], ["O", 0.5821, 0.5788, 0.733], ["O", 0.9493, 0.0414, 0.7621], ["O", 0.1418, 0.1466, 0.91], ["O", 0.8506, 0.946, 0.9096], ["Ta", 0.8677, 0.9222, 0.8703], ["O", 0.2823, 0.1179, 0.9596], ["O", 0.1079, 0.9657, 0.705], ["O", 0.7637, 0.3113, 0.8022], ["Al", 0.8691, 0.2561, 0.8789], ["O", 0.6984, 0.4823, 0.697], ["Al", 0.2628, 0.0855, 0.7242], ["O", 0.5347, 0.8904, 0.702], ["O", 0.0526, 0.339, 0.8888], ["O", 0.8431, 0.3629, 0.6995], ["Al", 0.2515, 0.5207, 0.6822], ["O", 0.9784, 0.4624, 0.6536], ["Al", 0.5318, 0.1722, 0.668], ["O", 0.4926, 0.5462, 0.9614], ["O", 0.9973, 0.8508, 0.8025], ["Al", 0.3641, 0.3409, 0.6722], ["Al", 0.8482, 0.1051, 0.7429], ["Al", 0.7409, 0.5709, 0.8827], ["O", 0.7896, 0.1318, 0.9587], ["O", 0.8616, 0.0989, 0.7039], ["O", 0.8487, 0.7487, 0.8713], ["O", 0.2533, 0.8167, 0.8008], ["O", 0.4933, 0.1483, 0.9159], ["O", 0.4499, 0.315, 0.8174], ["Al", 0.6016, 0.1621, 0.8118], ["Al", 0.492, 0.8519, 0.667], ["O", 0.2098, 0.3324, 0.9603], ["Al", 0.8806, 0.4057, 0.7706], ["O", 0.5299, 0.5763, 0.8495], ["O", 0.2147, 0.599, 0.8485], ["O", 0.7134, 0.3329, 0.9585], ["O", 0.3515, 0.6786, 0.6559], ["Al", 0.3852, 0.2059, 0.7851], ["O", 0.9456, 0.954, 0.654], ["O", 0.6998, 0.8545, 0.8455], ["O", 0.9248, 0.4086, 0.8556], ["O", 0.0039, 0.5613, 0.959], ["O", 0.7012, 0.8355, 0.7873], ["O", 0.6008, 0.1661, 0.8511], ["O", 0.3575, 0.001, 0.7321], ["O", 0.0907, 0.3647, 0.6965], ["O", 0.3221, 0.8801, 0.9163], ["Al", 0.3835, 0.4003, 0.734], ["O", 0.4779, 0.3626, 0.7608], ["O", 0.3796, 0.6942, 0.9232], ["O", 0.7825, 0.7863, 0.6923], ["O", 0.3889, 0.2014, 0.6547], ["O", 0.0442, 0.0145, 0.8526], ["O", 0.6259, 0.5814, 0.7994], ["O", 0.94, 0.2815, 0.7546], ["Al", 0.9987, 0.7178, 0.7799], ["O", 0.7384, 0.4189, 0.7527], ["Al", 0.5805, 0.8983, 0.7824], ["Al", 0.1222, 0.2005, 0.7705], ["Al", 0.3589, 0.0262, 0.9404], ["Ta", 0.2045, 0.6958, 0.9369], ["O", 0.3426, 0.2568, 0.7073], ["O", 0.8165, 0.0932, 0.8643], ["Al", 0.8683, 0.8641, 0.7786], ["Al", 0.2653, 0.2429, 0.8297], ["O", 0.9824, 0.0425, 0.9618], ["O", 0.6526, 0.8651, 0.6529], ["Ta", 0.3153, 0.7818, 0.8364], ["O", 0.68, 0.3213, 0.6525], ["O", 0.2209, 0.6104, 0.7116], ["O", 0.1609, 0.2653, 0.8049], ["O", 0.2539, 0.0878, 0.8156], ["Al", 0.5892, 0.2416, 0.8851], ["Al", 0.6519, 0.1546, 0.9373], ["O", 0.7784, 0.6181, 0.9603], ["Al", 0.8588, 0.4993, 0.6734], ["O", 0.3972, 0.4996, 0.698], ["O", 0.5627, 0.387, 0.8785], ["Ta", 0.9999, 0.8296, 0.6782]]}, "definitions": "The barrier for holes is the channel's valence edge less the insulator's, and that for electrons is the insulator's conduction edge less the channel's. By our own rule, the glass's valence edge passes over one filled level for every 20 anions, which in oxides usually puts it 0.2 to 0.7 eV under the highest, and with nitrogen can put it further. Its conduction edge passes over up to as many empty levels that are spread over fewer than ten atoms.", "run_times": ["r²SCAN and HSE06 on the channel's crystal (4 atoms): 11 s on 16 vCPUs (Intel Xeon).", "melt, quench and vibrations of the glass with PET-MAD, 6 runs (120 atoms): 1,662 to 2,682 s each on 4 vCPUs (AMD EPYC).", "r²SCAN relaxation of the glass in the DFT code, 6 runs (120 atoms): 97 to 299 s each on 16 vCPUs (AMD EPYC, Intel Xeon).", "levels of the glass in the DFT code, once with HSE06 and twice with dielectric-dependent PBE0, 6 runs (120 atoms): 149 to 371 s each on 16 vCPUs (AMD EPYC, Intel Xeon).", "melt and quench of the insulator on the channel with PET-MAD, 10 runs (302 atoms): 1,329 to 1,986 s each on 16 vCPUs (AMD EPYC).", "r²SCAN relaxation of the stack in the DFT code, 10 runs (392 atoms): 284 to 686 s each on 16 vCPUs (AMD EPYC, Intel Xeon)."]}